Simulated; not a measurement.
{"formula": "LiSrInF6", "space_group": "P312", "property": "band gap", "method": {"name": "HSE06, without phonons or spin–orbit coupling, but for the values that name the coupling", "program": "dft"}, "notes": ["HSE06's band edges were sought on its k-mesh, at points where the ground state's bands lie at or near their edges, and where its own levels pointed to a narrower gap. So a place that symmetry doesn't fix is usually taken from those bands, and is only rough.", "Coordinates of k are in the reciprocal axes of the conventional cell."], "structure": {"cell": {"a": 5.341, "c": 5.288}, "sites": [["Li", "1a", 0, 0, 0], ["Sr", "1d", "1/3", "2/3", 0.5], ["In", "1e", "2/3", "1/3", 0], ["F", "6l", 0.3287, 0.0248, 0.2166]], "relaxed_in": "r²SCAN", "starting_structure": "a calculated one from the Alexandria database"}, "values": {"band_gap_eV": 7.83, "gap_type": "indirect", "valence_top_at": "near k = (0.31, −0.15, 0.01)", "conduction_bottom_at": "Γ", "least_direct_gap_eV": 7.87, "least_direct_gap_at": "Γ", "band_gap_with_spin_orbit_eV": 7.83}, "ground_state": {"method": "r²SCAN", "program": "dft", "energy_above_hull_meV_per_atom": 34, "band_gap_eV": 6.45, "magnetic_order": "none"}, "notes_on_the_results": {"notes": ["Spin–orbit coupling doesn't change the gap in r²SCAN on this structure, and so is taken not to change HSE06's."], "on_the_method": {"known_error": "In our tests on 19 halides to which it gave over 6 eV, HSE06 was 2 eV narrower than the measured gap on average."}}, "run_times": {"this_property": ["HSE06 single point with band energies (9 atoms, 4×4×4 k-mesh, bands at 2 k-points): 14 s on 16 vCPUs (AMD EPYC).", "r²SCAN+SOC single point with band energies (9 atoms, 81 k-points, with a search for the band edges over many further k-points): 11 s on 16 vCPUs (AMD EPYC).", "Together these used 6.7 vCPU-minutes.", "Of these, the runs added for a study of the band edges with spin–orbit coupling (methods run: r²SCAN+SOC) used 2.9 vCPU-minutes.", "A calculation may also rest on runs that weren't added for it."]}}